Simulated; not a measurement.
{"formula": "Ba2CoNpO6", "space_group": "Fm-3m", "property": "effective masses", "method": {"name": "r²SCAN+U without spin–orbit coupling or phonons, as the bare bands' conductivity masses, averaged over each edge's carriers at 300 K", "program": "The DFT code and BoltzTraP2 26.3.1"}, "notes": ["The distance to the next band is the least at one k-point, among the states within 0.1 eV of the edge.", "The masses are averaged over magnetic domains.", "A density-of-states mass is that of one band with both spins which would hold as many carriers.", "The moments are held in their order, which a real crystal may have lost at 300 K. Another order, even of nearly the same energy, can halve or double a heavy mass.", "These masses can depend strongly on the U, and with the same U two codes differed by a quarter in one of our tests. Real carriers in such a crystal may hop as small polarons, which are left out.", "In reality an actinide's 5f bands are much changed by spin–orbit coupling and by correlation, which are left out, so the figures for any edge that is made of them are only a rough guide.", "The remaining notes are on the crystal's structure and ground state.", "A partly filled 5f shell has several states in r²SCAN, and a calculation can end in one that is up to 0.1 eV per atom above the lowest, with another gap and another ranking of the magnetic orders.", "The ground state's moments on neptunium are the spins alone, without the orbital moments that spin–orbit coupling brings. The real moments on neptunium, and their order, may be quite different, or they may vanish.", "r²SCAN puts the filled 5f levels of neptunium too high and the empty ones too low, so the real gap may be much wider than r²SCAN's, as it was by 1.5 to 2 eV in our tests of three dioxides.", "With spin–orbit coupling a gap in r²SCAN+U is usually too narrow, so it needn't be nearer the real one than the gap without.", "r²SCAN+U can choose the wrong magnetic order, or give one to a crystal that really has none."], "caution": "Some of these results are doubtful; see the notes after them.", "structure": {"cell": {"a": 8.347}, "sites": [["Ba", "8c", 0.25, 0.25, 0.25], ["Co", "4a", 0, 0, 0], ["Np", "4b", 0.5, 0.5, 0.5], ["O", "24e", 0.2523, 0, 0]], "relaxed_in": "r²SCAN+U (U = 2.3 eV on Co)", "starting_structure": "a calculated one from the Alexandria database"}, "values": {"electron_mass_mₑ": 9.6, "electron_density_of_states_mass_mₑ": 11, "effective_density_of_conduction_states_at_300_K_per_cm3": 9.1e+20, "conduction_bottom_at": "L", "distance_to_the_next_conduction_band_of_its_spin_eV": 0.0, "distance_to_the_conduction_bottom_of_the_other_spin_eV": 0.03, "hole_mass_mₑ": 7.9, "hole_density_of_states_mass_mₑ": 11, "effective_density_of_valence_states_at_300_K_per_cm3": 9.2e+20, "valence_top_at": "X", "distance_to_the_next_valence_band_of_its_spin_eV": 0.0, "distance_to_the_valence_top_of_the_other_spin_eV": 0.04}, "ground_state": {"method": "r²SCAN+U", "program": "dft", "energy_above_hull_meV_per_atom": 0, "magnetic_order": "ferromagnetic"}, "notes_on_the_results": {"on_the_method": {"known_error": "We have no test on magnets or on bands as narrow as its electrons' and holes', whose masses depend strongly on the functional and the U, and whose real carriers often hop as small polarons."}}, "run_times": {"this_property": ["r²SCAN+U single point with band energies, 5 runs (10 atoms, 320 k-points, spin-polarised): from 20 s (bands at 44 k-points) to 40 s (bands at 259 k-points) on 16 vCPUs (Intel Xeon), summing to 2.4 min.", "BoltzTraP2, band interpolation and Boltzmann transport (10 atoms, 13 bands, 540 irreducible k-points): 11 s on 4 vCPUs (AMD EPYC).", "Together these used 38 vCPU-minutes."]}}